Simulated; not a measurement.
{"formula": "InIrO4", "space_group": "P2_1/c", "property": "dielectric response", "method": {"name": "PBEsol+U (U = 2.5 eV on Ir) perturbation theory, at 0 K", "program": "dft", "known_error": "In our tests of PBEsol on magnetic insulators, nearly all with a U, the electronic permittivity was typically 17% above the measured one (17 crystals, whose mean errors ran from 5 to 40%), and the static one typically 15% off, mostly too high, and at worst by about 43% (19, many measured at room temperature), but no tested crystal had a moment on a 4d or 5d metal."}, "notes": ["HSE06, or a U, can also open a gap in a crystal that is really a metal, and an insulator's response then doesn't apply to it.", "The remaining notes are on the crystal's structure and ground state.", "Without a U, r²SCAN can turn an insulating oxide or halide with moments into a metal.", "The magnetic orders were compared without spin–orbit coupling, which is strong on Ir, and can change which is lowest.", "r²SCAN can give a metal moments that are too large, or that the real one lacks, and can choose the wrong order."], "caution": "Some of these results are doubtful; see the notes after them.", "values": {"static_permittivity": null, "electronic_permittivity": null, "ionic_permittivity": null, "refractive_index": null, "principal_refractive_indices": null, "birefringence": null, "reflectance_below_the_gap": null, "electronic_polarisability_Å3_per_formula_unit": null, "static_permittivity_tensor": null, "electronic_permittivity_tensor": null, "born_charges_e": null, "infrared_active_frequencies_cm-1": null, "permittivity_that_each_adds": null, "other_optical_frequencies_cm-1": null, "highest_polar_longitudinal_frequency_cm-1": null}, "structure": {"cell": {"a": 5.741, "b": 4.683, "c": 5.545, "beta": 108.92}, "sites": [["In", "2a", 0, 0, 0], ["Ir", "2d", 0.5, 0, 0.5], ["O", "4e", 0.1693, 0.1601, 0.3713], ["O", "4e", 0.3709, 0.7104, 0.6739]], "relaxed_in": "r²SCAN", "starting_structure": "a calculated one from the Open Quantum Materials Database"}, "ground_state": {"method": "r²SCAN", "program": "dft", "energy_above_hull_meV_per_atom": 24, "magnetic_order": "antiferromagnetic"}, "notes_on_the_results": {"notes": ["No permittivity is given. In r²SCAN the gap is under 0.3 eV, so the crystal was relaxed again in PBEsol+U, with a U of 2.5 eV on Ir. These results are for that crystal, and the structure that is given is the one from which it began. The new cell is 0.2% smaller. In PBEsol+U the crystal has no gap, so it screens a steady field completely.", "The crystal has no gap in r²SCAN, and a separate run found one of 0.87 eV in HSE06. That gap is without spin–orbit coupling, which could narrow or close it.", "The remaining notes are on the crystal's structure and ground state.", "By the formula's charges, its Ir has four 5d electrons, and in an octahedron spin–orbit coupling usually leaves such an ion with no moment (J = 0). So the real crystal may well have no moments on Ir, and no order of them. In our tests K₂OsBr₆ and Ba₂YIrO₆ kept their moments even with the coupling, though both are really non-magnetic (Warzanowski et al., doi:10.1103/PhysRevB.108.125120, 2023; and Hammerath et al., arXiv:1707.06027, 2017)."]}, "run_times": {"this_property": ["PBEsol+U single point, 12 runs (24 atoms, spin-polarised): from 8 s (24 k-points, light settings) to 29 s (32 k-points) on 4 vCPUs (AMD EPYC), summing to 3.8 min.", "PBEsol+U single point (24 atoms, 324 k-points, spin-polarised): 25 s on 16 vCPUs (AMD EPYC).", "PBEsol+U search for the lowest filling of the orbitals, 2 runs (24 atoms, 8 k-points, spin-polarised, light settings): 14 to 83 s each on 4 vCPUs (AMD EPYC).", "PBEsol+U relaxation (24 atoms, 144 k-points, spin-polarised, 5 steps): 19 s on 16 vCPUs (AMD EPYC).", "PBEsol+U single point with band energies, 2 runs (24 atoms, 324 k-points, spin-polarised): 16 s (bands at 21 k-points) and 46 s (bands at 240 k-points) on 16 vCPUs (AMD EPYC).", "Together these used 50 vCPU-minutes."]}}